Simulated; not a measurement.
{"formula": "Ti2Ta5", "space_group": "I4/mmm", "property": "Bader charges", "method": {"name": "r²SCAN, with Bader's analysis of the density", "program": "our DFT code", "known_error": "In our tests on over 100 crystals, our DFT code's and VASP's mean charges of an element differed by 0.01 e in the median, and by about 0.3 e at most, in perchlorates, where our DFT code's match a calculation with all the electrons."}, "notes": ["Sites are numbered by element in the order of the structure's list, and are given only where an element's atoms differ by 0.05 e or more.", "A Bader charge is not an oxidation state: in a salt it's usually smaller, and in an alloy it also counts how the atoms share the space.", "Our own script averages the atoms' charges, and gives any maximum of the density on a bond between two like atoms of a non-metal or metalloid to those atoms.", "Electrons between the atoms, as in an electride, count as an atom's unless the density has a maximum there.", "The values leave out spin–orbit coupling.", "The remaining notes are on the crystal's structure and ground state.", "r²SCAN can give a metal moments that are too large, or that the real one lacks, and can choose the wrong order."], "caution": "The crystal's structure or ground state is in some doubt; see the notes after the results.", "structure": {"cell": {"a": 3.307, "c": 22.938}, "sites": [["Ti", "4e", 0, 0, 0.2865], ["Ta", "2a", 0, 0, 0], ["Ta", "4e", 0, 0, 0.1428], ["Ta", "4e", 0, 0, 0.4277]], "relaxed_in": "r²SCAN", "starting_structure": "a calculated one from the Alexandria database"}, "values": {"mean_charges_e": {"Ti": 0.66, "Ta": -0.27}, "charges_of_unlike_sites_e": {"Ta1": 0.02, "Ta2": -0.62, "Ta3": -0.05}, "mean_basin_volumes_Å3": {"Ti": 13.8, "Ta": 19.6}}, "ground_state": {"method": "r²SCAN", "program": "our DFT code", "energy_above_hull_meV_per_atom": 51, "magnetic_order": "antiferromagnetic"}, "notes_on_the_results": {"notes": ["The remaining notes are on the crystal's structure and ground state.", "In its magnetic order, a distortion strains the crystal by up to 0.5%, which is averaged out in the structure that is given."]}, "run_times": {"this_property": ["Our DFT code, r²SCAN single point with Bader charges (14 atoms, 432 k-points, spin-polarised): 55 s on 16 vCPUs (AMD EPYC)."]}}